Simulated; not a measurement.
{"formula": "CePd3Ga8", "space_group": "R-3m", "property": "relaxed structure and formation energy", "method": {"name": "r²SCAN", "program": "dft", "known_error": "On alloys and other crystals with few anions or none in our tests, it missed measured formation enthalpies by 0.05 eV per atom and volumes by 1.5% on average. Its competing phases and elements may have used any of our builds. Put on one zero, their energies agreed within 0.13 meV per atom in nine of ten, but about one magnetic run in fifty ended in another state."}, "notes": ["A learned potential took the relaxation's first steps, and DFT finished it. No distortion of lower symmetry was looked for, except any that an order of spins or orbitals brings, so the crystal may be unstable against one.", "The hull is built from a list of measured and predicted phases of these elements, in the same method. Most of those were relaxed by a learned potential and then loosely by DFT, which in a few left the potential's cell as it was.", "In our tests the cohesive energies of 22 transition metals missed by 0.4 eV per atom on average, and a compound carries its elements' errors in proportion.", "The states at the Fermi level are averaged over about 0.1 eV.", "A label such as Pd1 counts that element's sites, in the structure's order.", "The formation energy is relative to fcc Ce, fcc Pd (ferromagnetic in r²SCAN, unlike the real metal; the moments lower that metal by about 10 meV per Pd atom) and α-Ga.", "Our list of phases has no other structure of this formula, so none was compared.", "r²SCAN leaves the 4f electron of trivalent Ce at the Fermi level, which can make an insulator a metal. A partly filled 4f shell has several states in r²SCAN, and a calculation can end in one that is up to 0.1 eV per atom above the lowest.", "r²SCAN can give a metal moments that are too large, or that the real one lacks, and can choose the wrong order.", "The moment on Ce is the spin alone, without the orbital moment, which opposes the spin and is usually larger."], "caution": "Some of these results are doubtful; see the notes after them.", "values": {"formation_energy_eV_per_atom": -0.578, "energy_above_hull_meV_per_atom": 8, "cohesive_energy_eV_per_atom": 3.83, "band_gap_eV": 0.0, "states_at_fermi_level_per_eV_per_atom": 0.25, "unenhanced_sommerfeld_coefficient_mJ_per_K2_per_mol_of_atoms": 0.6, "density_g_per_cm3": 8.35, "volume_Å3_per_atom": 16.86, "magnetic_order": "ferromagnetic", "kind_of_order_is_decided_in_this_method": false, "net_moment_μB_per_formula_unit": 1.01, "dimensions_of_bonding": 3, "is_polar": false, "nearest_neighbours_Å": {"Pd–Ga": 2.59, "Ce–Ga": 3.14}, "neighbours": {"Ce": "14 Ga at 3.14 to 3.57 Å and 6 Pd (4 at 3.17 and 2 at 3.46 Å)", "Pd1": "12 Ga (6 at 2.79 and 6 at 2.86 Å) [cuboctahedron]", "Pd2": "9 Ga (3 at 2.59, 3 at 2.66 and 3 at 3.25 Å) and 3 Ce at 3.46 Å", "Pd3": "8 Ga at 2.60 to 2.68 Å and 2 Ce at 3.17 Å", "Ga1": "3 Pd (2 at 2.68 and 1 at 2.86 Å), 8 Ga (4 at 2.73, 2 at 2.86 and 2 at 3.16 Å) and 1 Ce at 3.14 Å", "Ga2": "4 Pd (2 at 2.65, 1 at 2.79 and 1 at 3.25 Å), 7 Ga at 2.66 to 3.15 Å and 1 Ce at 3.20 Å", "Ga3": "3 Pd (1 at 2.59 and 2 at 2.61 Å), 6 Ga (3 at 2.69 to 2.72 and 3 at 3.15 to 3.16 Å) and 3 Ce (2 at 3.41 and 1 at 3.57 Å)", "Ga4": "3 Pd (2 at 2.60 and 1 at 2.66 Å), 5 Ga (2 at 2.66, 1 at 2.69 and 2 at 2.73 Å) and 2 Ce at 3.26 Å"}, "shortest_distances_of_other_pairs_Å": {"Pd–Pd": 3.89}, "lowest_mixture_of_other_formulas": [{"formula": "CePdGa6", "space_group": "P4/mmm", "share_of_atoms": 0.667, "formation_energy_eV_per_atom": -0.55, "structure_is_from": "the Materials Project"}, {"formula": "PdGa", "space_group": "P2_13", "share_of_atoms": 0.333, "formation_energy_eV_per_atom": -0.656, "structure_is_from": "the Materials Project"}], "energy_above_that_mixture_meV_per_atom": 8}, "measured": ["Measured at an unlisted temperature: a = 12.006 Å and c = 14.707 Å (Macaluso et al., Journal of Solid State Chemistry, 2011; COD 1563106). The relaxed volume is 0.8% smaller. In the measured cell, the relaxed fractional coordinates put every atom within 0.05 Å of its measured place.", "Measured: volume 17.00 Å³/atom (293 K, diffraction)."], "structure": {"cell": {"a": 11.986, "c": 14.635}, "sites": [["Ce", "9d", 0.5, 0, 0.5], ["Pd", "3b", 0, 0, 0.5], ["Pd", "6c", 0, 0, 0.1612], ["Pd", "18f", 0.3377, 0, 0], ["Ga", "18g", 0.2384, 0, 0.5], ["Ga", "18h", 0.0828, 0.9172, 0.6499], ["Ga", "18h", 0.1016, 0.8984, 0.0588], ["Ga", "18h", 0.1151, 0.8849, 0.2413]], "relaxed_in": "r²SCAN", "before_relaxation": {"source": "a measured one from the Crystallography Open Database", "space_group": "R-3m", "cell": {"a": 12.006, "c": 14.707}, "sites": [["Ce", "9d", 0.5, 0, 0.5], ["Pd", "3b", 0, 0, 0.5], ["Pd", "6c", 0, 0, 0.164], ["Pd", "18f", 0.3367, 0, 0], ["Ga", "18g", 0.2379, 0, 0.5], ["Ga", "18h", 0.0821, 0.9179, 0.6496], ["Ga", "18h", 0.101, 0.899, 0.06], ["Ga", "18h", 0.1159, 0.8841, 0.2426]]}}, "notes_on_the_results": {"notes": ["The relaxed crystal is itself among the listed phases, one from the Materials Project, and the Materials Project or the COD lists a sample in its space group.", "The magnetic order is undecided, since the lowest states are too close to rank with confidence."]}, "run_times": {"relaxation_and_ground_state": ["The learned potential PET-MAD, first guess at the structure, which DFT may not use (36 atoms): 22 s on 4 vCPUs (Intel Xeon).", "r²SCAN single point, 11 runs: from 15 s (36 atoms, 108 k-points, light settings) to 4.3 min (72 atoms, 54 k-points, spin-polarised, light settings) on 16 vCPUs (Intel Xeon), summing to 18 min.", "r²SCAN relaxation (36 atoms, 80 k-points, spin-polarised, 5 steps): 54 s on 16 vCPUs (Intel Xeon).", "r²SCAN single point with band energies (36 atoms, 196 k-points, bands at 69 k-points, spin-polarised): 85 s on 16 vCPUs (AMD EPYC).", "Together these used 5.4 vCPU-hours."]}}